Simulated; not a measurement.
{"material": "amorphous SiO₂/largely crystalline HfO₂ with an oxide layer of 75% Mo and 25% Ta", "family": "dipole layers between amorphous silica and largely crystalline hafnia", "design": {"dopant": "Ta", "codopant": "Mo", "share": 75}, "added_cations_1e14_per_cm2": {"Mo": 5.44, "Ta": 1.81}, "method": "Learned potentials made this structure. NEP89 quenched the two films, and PET-MAD relaxed them, and then, with every mass set to 25 u, melted the middle of the stack at 5000 K, held it at 3200 K for 4.5 ps, cooled it to 1400 K in 9 ps and then to 100 K, and relaxed it. r²SCAN at 500 eV (PAW, Γ point, dipole correction) then relaxed it for up to 12 steps, towards 0.12 eV/Å. Atoms tagged 0 stayed where the potentials put them, and those tagged 2 moved as one body. The undoped stacks' and crystalline oxides' values were calculated beforehand in the DFT code, with the same PAW files. A threshold shift is the vacuum step of a blank, which is the same stack with a layer of HfO₂, less this stack's.", "check_against_measurements": "This method missed its check: for six elements, differences between mean shifts were 0.32 V off, where 0.25 was allowed and predicting no change gives 0.44. That supports a large change's direction, and not its size. The other quantities are unchecked. No measured shift was compared for Mo.", "limits": "There is no silicon channel, gate metal or fixed charge, and the layer was put at the interface by hand. The potentials have no explicit long-range electrostatics. PET-MAD's energies favour large dipoles more than r²SCAN's do, so it probably exaggerates differences between layers. The slab's free faces can set its gap. The melt's height is fixed by an assumed volume for each oxide, which the added thickness mostly repeats.", "note": "This is one small glass. Its step scatters from glass to glass by 0.6 to 1.2 V, depending on the layer, so only the mean of many is a prediction. A state's shares are as the DFT code divides it among the atoms, and another division would give other shares.", "zero_of_the_shifts": "The blank only adds HfO₂ to HfO₂, which should shift nothing, yet its vacuum step lies 0.26 ± 0.05 V from that of the stack with no layer, for an unknown cause. So the zero of these shifts is unsure by about that much, and those from the blank were mostly more negative than the measured ones.", "threshold_shift_of_all_cells_V": {"mean": -0.42, "standard_error": 0.08, "cells": 127, "mean_from_the_stack_with_no_layer": -0.156}, "r2SCAN": {"vacuum_step_hafnia_less_silica_eV": -1.018, "slab_gap_eV": 2.334, "highest_filled_state_shares": {"O": 0.96, "Si": 0.0, "Hf": 0.04, "Mo": 0.0, "Ta": 0.0}, "lowest_empty_state_shares": {"O": 0.37, "Si": 0.0, "Hf": 0.03, "Mo": 0.59, "Ta": 0.01}, "threshold_shift_V": -0.804, "largest_force_left_eV_per_angstrom": 0.06, "dopants": {"Mo": {"effective_coordination_number": 3.8, "oxygen_bond_angstrom": 1.775, "share_of_its_oxygens_on_Si": 0.22, "share_of_its_oxygens_on_Hf": 0.35}, "Ta": {"effective_coordination_number": 5.28, "oxygen_bond_angstrom": 1.962, "share_of_its_oxygens_on_Si": 0.17, "share_of_its_oxygens_on_Hf": 0.67}}, "Si_O_Si_bridges": 43, "oxygens_on_one_Si": 10, "O_O_bonds": 0}, "structure_from_the_learned_potentials": {"cell_angstrom": [10.5, 10.5, 30.0], "elements": "O O Si O O O O O O Si Si Si Si O O Si O Si O O O Si Si O O Si O O Si O O O O Si O Si Si O O Si O O O O O O O O Si O O O Si O O O O Si Si Si Si O Si Si O O O O O Si O O Hf O O Hf O Hf Hf O O O Hf Hf O O Hf O Hf O Hf O O O Hf O Hf O O O O O Hf O O O O O O O O O O O O O O O O Hf O O Hf Hf O O O Hf O O Hf Hf O O O Hf O O Hf Hf O Hf Hf Hf O Mo O O O Mo Mo O O O Mo O O O O O Mo O O Ta O Ta O O O O O O O Mo O", "tags": "1100100101001000111011101110101010011110011010010110010101100001001110102121212121212111222222121111122122221112111121111112112222112222122121221111111111111111111111111111111", "positions_angstrom": [[10.225, 0.068, 14.187], [4.493, 8.35, 9.769], [0.344, 5.976, 6.031], [9.718, 9.804, 5.22], [3.816, 4.07, 10.207], [4.152, 6.838, 7.718], [7.251, 0.693, 5.104], [9.356, 4.301, 10.934], [0.529, 8.757, 7.338], [6.916, 9.908, 12.631], [0.458, 9.596, 8.71], [3.5, 6.407, 6.291], [5.922, 5.674, 12.579], [6.832, 5.11, 6.581], [0.654, 3.058, 7.763], [5.507, 4.121, 6.449], [6.9, 10.428, 9.564], [9.395, 8.479, 11.08], [7.892, 5.498, 8.991], [6.113, 8.684, 7.724], [2.924, 2.109, 8.819], [4.348, 2.909, 9.172], [8.364, 5.522, 10.544], [4.323, 5.068, 5.834], [0.319, 8.472, 11.862], [1.62, 9.348, 11.448], [5.14, 4.274, 12.852], [5.189, 3.599, 7.957], [1.272, 2.035, 8.822], [5.562, 2.706, 5.577], [4.848, 6.748, 12.005], [8.28, 10.356, 7.307], [5.779, 3.353, 16.144], [6.818, 10.139, 7.99], [4.544, 0.043, 5.188], [0.355, 1.16, 13.108], [4.476, 2.301, 16.049], [5.612, 9.167, 12.032], [9.632, 9.215, 9.621], [5.759, 1.071, 5.741], [3.595, 9.379, 7.338], [6.609, 5.884, 14.089], [8.217, 2.147, 10.105], [9.48, 6.137, 6.961], [1.448, 2.424, 19.433], [8.721, 3.647, 7.311], [3.735, 7.748, 5.329], [1.673, 9.383, 9.804], [0.486, 8.895, 5.704], [0.547, 2.436, 10.215], [9.056, 6.933, 10.816], [1.92, 6.02, 6.509], [4.563, 8.34, 8.142], [7.062, 5.433, 11.493], [1.916, 9.595, 5.259], [5.467, 2.056, 9.998], [0.292, 7.362, 5.135], [4.486, 8.236, 11.396], [6.851, 1.309, 10.425], [8.717, 0.44, 5.836], [3.476, 9.358, 5.71], [0.119, 4.393, 5.552], [10.071, 3.192, 6.546], [9.564, 2.693, 10.862], [9.642, 1.796, 5.834], [0.574, 0.648, 8.334], [3.016, 8.686, 11.916], [1.348, 0.301, 12.15], [2.179, 4.547, 12.609], [8.234, 5.179, 7.448], [8.251, 9.17, 12.002], [5.866, 0.78, 7.337], [6.661, 5.842, 23.37], [4.908, 0.355, 19.314], [4.912, 6.956, 23.078], [4.762, 9.485, 20.763], [6.66, 4.469, 24.842], [5.091, 4.281, 20.725], [1.414, 3.179, 24.47], [3.455, 9.506, 16.767], [3.163, 4.47, 24.84], [1.013, 4.898, 16.044], [8.412, 8.429, 24.465], [1.712, 2.884, 15.725], [1.415, 9.684, 22.883], [6.621, 5.967, 17.143], [8.351, 4.139, 20.775], [6.851, 0.87, 17.501], [3.161, 5.842, 23.367], [3.161, 9.719, 24.842], [10.162, 0.596, 23.366], [10.162, 4.472, 24.842], [3.162, 2.029, 24.896], [6.662, 7.279, 24.894], [1.437, 9.46, 20.801], [1.413, 4.433, 22.886], [6.21, 7.302, 18.791], [3.324, 3.104, 20.944], [6.454, 8.271, 20.618], [6.59, 0.232, 21.259], [4.996, 0.839, 15.66], [8.41, 4.434, 22.887], [8.412, 3.178, 24.469], [8.421, 0.156, 19.525], [10.162, 2.031, 24.894], [3.161, 7.278, 24.892], [4.912, 1.707, 23.079], [10.162, 7.282, 24.893], [10.446, 0.408, 21.128], [0.104, 3.064, 17.318], [9.996, 5.721, 21.205], [8.41, 9.683, 22.882], [0.881, 8.631, 16.572], [8.426, 7.622, 19.256], [2.014, 7.069, 14.733], [1.276, 7.958, 19.276], [8.411, 6.958, 23.078], [3.17, 5.554, 21.244], [6.722, 2.961, 21.075], [6.696, 1.474, 19.531], [3.101, 0.366, 21.207], [1.316, 5.443, 19.383], [10.034, 1.583, 19.5], [6.662, 0.593, 23.369], [10.126, 3.113, 21.004], [5.13, 2.886, 19.184], [10.161, 9.722, 24.835], [1.413, 8.429, 24.466], [4.912, 9.68, 22.884], [1.413, 1.71, 23.079], [8.238, 9.216, 20.802], [1.478, 4.004, 20.801], [4.913, 4.431, 22.884], [6.663, 2.029, 24.895], [6.662, 9.72, 24.84], [4.912, 8.426, 24.468], [10.117, 8.312, 20.998], [8.412, 1.71, 23.078], [3.162, 0.593, 23.37], [3.07, 6.797, 19.643], [1.412, 6.959, 23.077], [3.41, 1.753, 19.435], [10.161, 5.844, 23.37], [4.913, 3.178, 24.468], [9.072, 5.102, 18.932], [9.796, 4.663, 17.27], [3.063, 8.253, 21.134], [3.505, 3.002, 14.939], [6.78, 5.505, 21.155], [5.998, 5.15, 15.725], [9.654, 0.358, 15.954], [8.451, 9.598, 16.167], [6.85, 0.914, 11.99], [1.502, 0.808, 15.971], [1.525, 6.754, 16.305], [3.342, 2.243, 17.272], [6.156, 8.605, 17.174], [10.311, 6.541, 17.389], [6.825, 9.928, 14.239], [4.885, 5.757, 19.268], [1.908, 9.998, 17.176], [2.09, 10.433, 18.952], [8.806, 1.783, 15.751], [6.456, 10.147, 16.207], [8.562, 4.549, 16.121], [10.172, 6.845, 19.633], [0.937, 2.362, 14.035], [2.875, 6.717, 17.387], [3.33, 2.061, 12.195], [4.406, 5.619, 15.627], [8.375, 2.694, 19.181], [10.328, 0.415, 17.7], [9.672, 1.877, 12.258], [3.54, 3.721, 12.036], [4.454, 8.228, 19.105]]}, "structure_after_r2SCAN": {"cell_angstrom": [10.5, 10.5, 30.0], "elements": "O O Si O O O O O O Si Si Si Si O O Si O Si O O O Si Si O O Si O O Si O O O O Si O Si Si O O Si O O O O O O O O Si O O O Si O O O O Si Si Si Si O Si Si O O O O O Si O O Hf O O Hf O Hf Hf O O O Hf Hf O O Hf O Hf O Hf O O O Hf O Hf O O O O O Hf O O O O O O O O O O O O O O O O Hf O O Hf Hf O O O Hf O O Hf Hf O O O Hf O O Hf Hf O Hf Hf Hf O Mo O O O Mo Mo O O O Mo O O O O O Mo O O Ta O Ta O O O O O O O Mo O", "tags": "1100100101001000111011101110101010011110011010010110010101100001001110102121212121212111222222121111122122221112111121111112112222112222122121221111111111111111111111111111111", "positions_angstrom": [[10.307, 0.025, 13.999], [4.457, 8.396, 9.746], [0.344, 5.976, 6.031], [9.718, 9.804, 5.22], [3.905, 4.078, 10.304], [4.152, 6.838, 7.718], [7.251, 0.693, 5.104], [9.334, 4.328, 10.929], [0.529, 8.757, 7.338], [6.931, 9.963, 12.505], [0.458, 9.596, 8.71], [3.5, 6.407, 6.291], [5.919, 5.768, 12.458], [6.832, 5.11, 6.581], [0.654, 3.058, 7.763], [5.507, 4.121, 6.449], [6.924, 10.432, 9.556], [9.416, 8.493, 11.066], [7.918, 5.543, 8.967], [6.113, 8.684, 7.724], [2.917, 2.164, 8.844], [4.348, 2.95, 9.198], [8.366, 5.555, 10.514], [4.323, 5.068, 5.834], [0.343, 8.492, 11.84], [1.629, 9.37, 11.388], [5.211, 4.375, 12.869], [5.189, 3.599, 7.957], [1.272, 2.045, 8.823], [5.562, 2.706, 5.577], [4.796, 6.797, 11.925], [8.28, 10.356, 7.307], [5.87, 3.497, 15.73], [6.818, 10.139, 7.99], [4.544, 0.043, 5.188], [0.334, 1.176, 12.944], [4.526, 2.53, 15.635], [5.637, 9.202, 11.938], [9.636, 9.22, 9.608], [5.759, 1.071, 5.741], [3.595, 9.379, 7.338], [6.701, 6.156, 13.869], [8.196, 2.208, 9.998], [9.48, 6.137, 6.961], [1.496, 2.624, 18.974], [8.721, 3.647, 7.311], [3.735, 7.748, 5.329], [1.69, 9.33, 9.753], [0.486, 8.895, 5.704], [0.523, 2.479, 10.189], [9.067, 6.948, 10.838], [1.92, 6.02, 6.509], [4.563, 8.34, 8.142], [6.996, 5.468, 11.335], [1.916, 9.595, 5.259], [5.461, 2.044, 9.955], [0.292, 7.362, 5.135], [4.47, 8.292, 11.358], [6.859, 1.346, 10.356], [8.717, 0.44, 5.836], [3.476, 9.358, 5.71], [0.119, 4.393, 5.552], [10.071, 3.192, 6.546], [9.529, 2.724, 10.795], [9.642, 1.796, 5.834], [0.574, 0.648, 8.334], [3.031, 8.781, 11.911], [1.33, 0.367, 11.955], [2.136, 4.474, 12.526], [8.234, 5.179, 7.448], [8.277, 9.22, 11.952], [5.866, 0.78, 7.337], [6.709, 6.084, 22.879], [4.956, 0.544, 18.836], [4.96, 7.197, 22.588], [4.81, 9.685, 20.293], [6.707, 4.711, 24.351], [5.11, 4.469, 20.245], [1.461, 3.42, 23.979], [3.598, 9.471, 16.302], [3.21, 4.711, 24.35], [1.038, 5.081, 15.612], [8.46, 8.67, 23.975], [1.77, 3.088, 15.414], [1.462, 9.926, 22.392], [6.778, 6.047, 16.896], [8.396, 4.367, 20.286], [6.88, 1.057, 17.115], [3.208, 6.084, 22.876], [3.209, 9.961, 24.351], [10.21, 0.837, 22.875], [10.21, 4.714, 24.352], [3.21, 2.27, 24.405], [6.71, 7.52, 24.404], [1.492, 9.695, 20.307], [1.461, 4.675, 22.395], [6.29, 7.353, 18.536], [3.36, 3.321, 20.478], [6.535, 8.514, 20.242], [6.652, 0.471, 20.782], [4.936, 1.011, 15.374], [8.458, 4.675, 22.396], [8.46, 3.42, 23.978], [8.493, 0.381, 19.04], [10.21, 2.272, 24.403], [3.209, 7.52, 24.401], [4.96, 1.949, 22.588], [10.21, 7.523, 24.403], [10.487, 0.632, 20.643], [0.128, 3.24, 16.887], [10.059, 5.946, 20.718], [8.458, 9.925, 22.391], [0.923, 8.83, 15.994], [8.485, 7.827, 18.818], [2.117, 7.12, 14.242], [1.31, 8.205, 18.74], [8.459, 7.2, 22.587], [3.171, 5.771, 20.766], [6.771, 3.22, 20.644], [6.745, 1.694, 19.099], [3.157, 0.599, 20.732], [1.332, 5.644, 18.883], [10.075, 1.821, 19.024], [6.709, 0.834, 22.878], [10.163, 3.337, 20.521], [5.189, 3.07, 18.745], [10.209, 9.963, 24.344], [1.461, 8.67, 23.975], [4.959, 9.922, 22.394], [1.461, 1.952, 22.588], [8.324, 9.45, 20.327], [1.514, 4.228, 20.323], [4.961, 4.673, 22.393], [6.71, 2.27, 24.404], [6.71, 9.961, 24.35], [4.96, 8.668, 23.977], [10.198, 8.529, 20.521], [8.459, 1.951, 22.587], [3.209, 0.835, 22.879], [3.086, 7.0, 19.166], [1.459, 7.2, 22.586], [3.454, 1.96, 18.978], [10.209, 6.086, 22.879], [4.961, 3.419, 23.977], [9.13, 5.308, 18.445], [9.839, 4.864, 16.795], [3.064, 8.476, 20.664], [3.549, 3.188, 14.484], [6.829, 5.792, 20.499], [6.102, 5.319, 15.452], [9.596, 0.355, 15.691], [8.387, 9.652, 16.021], [6.87, 0.981, 11.925], [1.916, 0.982, 15.672], [1.541, 6.97, 15.809], [3.407, 2.668, 16.862], [6.208, 8.691, 16.95], [10.312, 6.745, 16.874], [6.826, 9.989, 14.101], [4.826, 5.877, 18.777], [2.083, 10.08, 16.718], [2.252, 10.609, 18.472], [8.78, 1.789, 15.409], [6.35, 10.249, 15.976], [8.611, 4.699, 15.641], [10.225, 7.072, 19.144], [0.896, 2.39, 13.848], [2.852, 6.914, 16.929], [3.375, 2.013, 12.096], [4.513, 5.81, 15.421], [8.404, 2.918, 18.722], [10.488, 0.552, 17.295], [9.588, 1.848, 12.155], [3.58, 3.683, 12.132], [4.54, 8.35, 18.744]]}, "run_times": ["melt and quench of 2 cells with the learned potential PET-MAD, 64 runs (175 atoms): 2,414 to 6,155 s each on 4 vCPUs (AMD EPYC, Intel Xeon).", "r²SCAN relaxation, 128 runs (175 atoms): 132 to 1,248 s each on 16 vCPUs (AMD EPYC, Intel Xeon).", "HSE06 single point, 4 runs (175 atoms): 655 to 1,782 s each on 16 vCPUs (AMD EPYC, Intel Xeon)."]}